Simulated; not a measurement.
{"material": "amorphous Zr₇₈Si₂₂", "nominal_atomic_percent": {"Si": 22.0, "Zr": 78.0}, "how_its_cells_were_made": "The learned potential PET-MAD-S 1.6 cooled 6 melts of about 100 atoms (starting temperature 2200 to 2700 K) at 24 to 30 K/ps, with its pressure corrected to DFT's, to 45% of their starting temperature, and then to 300 K in a few ps. VASP, in r²SCAN at one k-point, without spin, then relaxed each glass's atoms and volume at 0 K. So fast a quench leaves more disorder than a real glass has, and the composition may really crystallise or unmix.", "cell": "Number 6 of 6. One cell's values scatter about the glass's.", "atoms_in_the_cell": {"Si": 22, "Zr": 78}, "structure": {"method": "A learned potential's quench, relaxed in r²SCAN by VASP.", "cubic_cell_side_angstrom": 12.811, "positions_angstrom": {"Si": [[0.46, 4.92, 10.68], [3.8, 10.87, 7.48], [1.24, 10.11, 1.44], [8.47, 10.86, 8.32], [6.86, 1.28, 9.91], [10.42, 11.67, 11.72], [12.36, 12.25, 8.65], [11.77, 10.59, 5.39], [0.66, 10.53, 10.12], [11.83, 5.09, 5.84], [4.58, 10.99, 4.15], [2.13, 2.22, 7.58], [7.14, 7.58, 6.37], [1.98, 7.35, 7.74], [10.47, 7.78, 10.92], [5.97, 3.51, 7.49], [7.16, 5.48, 1.01], [4.1, 1.9, 2.81], [9.03, 1.15, 5.08], [11.42, 2.11, 2.05], [8.8, 8.86, 3.07], [0.39, 8.62, 4.82]], "Zr": [[7.66, 3.42, 5.51], [6.84, 8.32, 1.04], [7.65, 12.37, 11.98], [12.74, 0.31, 11.19], [3.42, 12.19, 2.05], [1.17, 7.54, 2.43], [3.14, 6.14, 9.98], [1.3, 11.06, 3.99], [2.24, 12.62, 9.05], [4.75, 6.31, 2.4], [8.53, 8.14, 8.68], [2.81, 4.25, 2.97], [8.21, 6.13, 11.21], [5.98, 1.03, 1.09], [3.19, 8.94, 5.27], [8.66, 11.35, 4.38], [4.59, 0.75, 11.26], [6.53, 11.13, 2.12], [10.73, 5.74, 9.02], [2.25, 11.47, 12.12], [0.9, 3.22, 5.32], [11.29, 0.08, 3.91], [8.74, 1.14, 2.38], [8.54, 9.65, 11.41], [0.34, 0.36, 6.25], [8.4, 3.41, 8.96], [4.68, 8.03, 7.54], [10.59, 4.0, 11.13], [6.42, 3.51, 2.85], [0.69, 4.88, 8.01], [2.35, 2.84, 10.34], [9.55, 0.4, 9.65], [4.67, 1.2, 8.08], [4.24, 2.84, 5.36], [12.08, 9.58, 12.38], [2.22, 5.42, 0.11], [9.46, 10.93, 1.32], [8.01, 6.22, 3.61], [5.09, 10.57, 12.31], [6.22, 8.69, 4.13], [1.64, 6.12, 5.2], [5.42, 5.67, 5.4], [10.1, 1.47, 12.47], [3.16, 9.49, 9.81], [5.26, 3.74, 10.15], [9.74, 4.32, 1.32], [12.4, 2.17, 9.04], [11.52, 9.66, 2.78], [6.36, 10.6, 6.44], [6.52, 5.9, 8.54], [7.47, 0.71, 7.24], [3.16, 0.01, 5.64], [10.52, 2.76, 6.91], [2.55, 8.36, 12.37], [10.33, 12.31, 6.92], [3.92, 9.22, 2.1], [2.43, 1.65, 0.48], [1.25, 1.47, 3.25], [3.57, 4.82, 7.56], [11.12, 6.73, 3.76], [1.02, 10.11, 7.34], [5.16, 6.51, 12.16], [0.0, 3.11, 12.74], [9.7, 7.54, 0.85], [5.94, 8.41, 10.26], [0.34, 7.71, 9.93], [11.86, 7.62, 7.0], [9.26, 5.79, 6.41], [0.0, 4.6, 2.6], [12.15, 6.36, 0.01], [6.16, 0.56, 4.3], [12.44, 12.4, 1.19], [10.33, 3.51, 4.13], [7.51, 3.03, 12.11], [10.93, 10.02, 9.29], [5.91, 11.41, 9.4], [4.64, 3.72, 0.35], [9.4, 9.01, 5.82]]}}, "density": {"method": "The volume that VASP's r²SCAN gave after the learned potential's quench.", "known_error": "Against 31 measured amorphous metals it was 3% high on average, and its root-mean-square error in a change was 9%.", "g_per_cm3": 6.11}, "resistivity": {"method": "Calculated by the Kubo–Greenwood formula, in r²SCAN without spin, by our plane-wave PAW DFT code, at 500 eV on a shifted 3×3×3 mesh. The formula's delta function is broadened to a half-width of 0.1 eV at 1/e of its height. The conductivity is averaged over the axes. The structure is VASP's relaxed one, with no thermal motion, so the temperature enters only by the Fermi function. Spin–orbit coupling, localisation beyond the cell, and a real sample's impurities, voids and surfaces are left out.", "known_error": "It narrowly missed our bar on 93 measured amorphous metals with under 40% of Mn, Fe and Co. It was about 10% low on average, and the root-mean-square error of the logarithm was 26% (32% among films), against 53% for one constant. By a split made afterwards, the 71 that are based on transition metals give 21% against 28%, with 83% of clearly different pairs in the right order, where our bar is 85%. All ten that measure over 300 µΩ cm came out at 0.4 to 0.7 of that. Only one of the 93 held nitrogen, and none was a boride or phosphide of an early transition metal.", "at_300_k_microohm_cm": 186.0, "at_other_broadenings_microohm_cm": {"0.05 eV": 186.0, "0.2 eV": 177.0, "0.4 eV": 169.0}, "notes_on_the_results": {"cautions": ["Among the checked alloys that were calculated at 100 to 200 µΩ cm, one constant did as well as this method (22%), so a small difference from another such alloy may not be real."]}}, "density_of_states": {"method": "Our sums over the same levels, in r²SCAN without spin, by our plane-wave PAW DFT code, each broadened by exp(−x²/s²) with s = 0.15 eV, and counting both spins.", "known_error": "It wasn't checked against measurements. A measured Sommerfeld coefficient is larger than the bare one, by the electrons' coupling to vibrations and spins.", "at_the_fermi_level_per_ev_and_atom": 0.89}, "run_times": ["r²SCAN ground state and Kubo–Greenwood sums in our DFT code (100 atoms): 256 s on 16 vCPUs (AMD EPYC)."]}